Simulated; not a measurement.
{"formula": "Ba2Pd2Ag", "space_group": "Immm", "property": "electric field gradients and quadrupole couplings", "method": {"name": "r²SCAN", "program": "our DFT code", "known_error": "In our tests on 74 crystals, 83 quadrupole couplings of various elements lay typically 10% from the measured ones, and within 25% four times in five, though small ones can be far off."}, "notes": ["The gradients are for atoms at rest. Vzz is the tensor's principal value of largest size. A coupling is the size of eQVzz/h, for the isotope's tabulated quadrupole moment Q (Stone, IAEA, INDC(NDS)-0833, 2021).", "The gradient at Pd is what is left of large parts that cancel. In our repeats of gradients over 0.3 × 10²¹ V/m² that passed our other checks, our DFT code's and VASP's sizes differed by over a quarter at 3 of 36 sites of Pd and 12 of 55 of Pt."], "caution": "Some of these results are doubtful; see the notes after them.", "values": {"sites": {"Ba": {"Vzz_1e21_V_per_m2": 7.98, "asymmetry": 0.55, "Vzz_axis": "along b", "isotope": "137Ba", "quadrupole_coupling_size_MHz": 45.6, "highest_NQR_line_MHz": 23.9}, "Pd": {"Vzz_1e21_V_per_m2": 13.1, "asymmetry": 0.62, "isotope": "105Pd", "quadrupole_coupling_size_MHz": 209, "highest_NQR_line_MHz": 58.8}, "Ag": {"Vzz_1e21_V_per_m2": -14.4, "asymmetry": 0.53}}}, "structure": {"cell": {"a": 4.868, "b": 5.832, "c": 9.458}, "sites": [["Ba", "4i", 0, 0, 0.3043], ["Pd", "4g", 0, 0.2515, 0], ["Ag", "2b", 0, 0.5, 0.5]], "relaxed_in": "r²SCAN", "starting_structure": "a calculated one from the Alexandria database"}, "ground_state": {"method": "r²SCAN", "program": "our DFT code", "energy_above_hull_meV_per_atom": 14, "magnetic_order": "none"}, "notes_on_the_results": {"notes": ["At Pd and Ag, a coarser mesh of k-points may change the gradient by up to a quarter, or by 0.04 × 10²¹ V/m² where it is small."]}, "run_times": {"this_property": ["Our DFT code, r²SCAN single point with electric field gradients (5 atoms, 3,456 k-points): 19 s on 16 vCPUs (AMD EPYC).", "Our DFT code, r²SCAN single point with electric field gradients (5 atoms, 1,568 k-points): 31 s on 4 vCPUs (AMD EPYC).", "Together these used 7.1 vCPU-minutes."]}}